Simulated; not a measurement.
{"formula": "RhCuAuIn", "space_group": "Pmmm", "property": "Bader charges", "method": {"name": "r²SCAN, with Bader's analysis of the density", "program": "our DFT code", "known_error": "In our tests on over 100 crystals, our DFT code's and VASP's mean charges of an element differed by 0.01 e in the median, and by about 0.3 e at most, in perchlorates, where our DFT code's match a calculation with all the electrons."}, "notes": ["A Bader charge is not an oxidation state: in a salt it's usually smaller, and in an alloy it also counts how the atoms share the space.", "Our own script averages the atoms' charges, and gives any maximum of the density on a bond between two like atoms of a non-metal or metalloid to those atoms.", "Electrons between the atoms, as in an electride, count as an atom's unless the density has a maximum there.", "The values leave out spin–orbit coupling."], "structure": {"cell": {"a": 3.808, "b": 3.895, "c": 4.21}, "sites": [["Rh", "1a", 0, 0, 0], ["Cu", "1d", 0.5, 0, 0.5], ["Au", "1g", 0, 0.5, 0.5], ["In", "1f", 0.5, 0.5, 0]], "relaxed_in": "r²SCAN", "starting_structure": "a calculated one from the Alexandria database"}, "values": {"mean_charges_e": {"Rh": -0.39, "Cu": 0.19, "Au": -0.59, "In": 0.79}, "mean_basin_volumes_Å3": {"Rh": 16.9, "Cu": 12.0, "Au": 19.1, "In": 14.5}}, "ground_state": {"method": "r²SCAN", "program": "our DFT code", "energy_above_hull_meV_per_atom": 43, "magnetic_order": "none"}, "run_times": {"this_property": ["Our DFT code, r²SCAN single point with Bader charges (4 atoms, 3,168 k-points): 40 s on 4 vCPUs (AMD EPYC)."]}}